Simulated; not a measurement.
{"formula": "RbCrSe2", "space_group": "R-3m", "property": "relaxed structure and formation energy", "method": {"name": "r²SCAN+rVV10", "program": "dft"}, "notes": ["A learned potential took the relaxation's first steps, and DFT finished it. No distortion of lower symmetry was looked for, except any that an order of spins or orbitals brings, so the crystal may be unstable against one.", "The hull is built from a list of measured and predicted phases of these elements, in the same method. Most of those were relaxed by a learned potential and then loosely by DFT, which in a few left the potential's cell as it was.", "In our tests the cohesive energies of 22 transition metals missed by 0.4 eV per atom on average, and a compound carries its elements' errors in proportion.", "The formation energy is relative to bcc Rb, antiferromagnetic bcc Cr and trigonal Se.", "Without a U, the gap in r²SCAN+rVV10 of a compound with moments on an open d shell can be several times too narrow.", "r²SCAN+rVV10 can choose the wrong magnetic order, or give one to a crystal that really has none."], "caution": "Some of these results are doubtful; see the notes after them.", "values": {"formation_energy_eV_per_atom": -1.104, "energy_above_hull_meV_per_atom": 0, "cohesive_energy_eV_per_atom": 3.6, "band_gap_eV": 1.27, "gap_is_direct": false, "least_direct_gap_eV": 1.57, "density_g_per_cm3": 5.03, "volume_Å3_per_atom": 24.39, "magnetic_order": "ferromagnetic", "kind_of_order_is_decided_in_this_method": false, "net_moment_μB_per_formula_unit": 3.0, "dimensions_of_bonding": 3, "is_polar": false, "nearest_neighbours_Å": {"Cr–Se": 2.58, "Rb–Se": 3.34}, "neighbours": {"Rb": "6 Se at 3.34 Å", "Cr": "6 Se at 2.58 Å [CrSe₆ octahedron, angles 84 to 96°]", "Se": "3 Cr at 2.58 Å and 3 Rb at 3.34 Å"}, "shortest_distances_of_other_pairs_Å": {"Rb–Rb": 3.84, "Cr–Cr": 3.84}, "lowest_mixture_of_other_formulas": [{"formula": "RbCr3Se5", "space_group": "C2/m", "share_of_atoms": 0.75, "formation_energy_eV_per_atom": -1.002, "structure_is_by_analogy": true}, {"formula": "Rb2Se", "space_group": "Pnma", "share_of_atoms": 0.25, "formation_energy_eV_per_atom": -1.264, "structure_is_by_analogy": true}], "energy_above_that_mixture_meV_per_atom": -37}, "structure": {"cell": {"a": 3.837, "c": 22.955}, "sites": [["Rb", "3a", 0, 0, 0], ["Cr", "3b", 0, 0, 0.5], ["Se", "6c", 0, 0, 0.2244]], "relaxed_in": "r²SCAN+rVV10", "before_relaxation": {"source": "a calculated one from the Alexandria database", "space_group": "R-3m", "cell": {"a": 3.899, "c": 23.045}, "sites": [["Rb", "3a", 0, 0, 0], ["Cr", "3b", 0, 0, 0.5], ["Se", "6c", 0, 0, 0.2232]]}}, "notes_on_the_results": {"notes": ["Another state ties with parallel spins, which are shown by convention.", "Through its 6 Se, Cr shares edges with 6 Cr. That count leaves out Rb.", "The Rb₂Se in the mixture lies 3 meV per atom below a measured form, which is in space group Fm-3m (COD 1535077).", "Only estimates put some other structures of this formula higher, so one may still be lower. They rest partly on a stored DFT result in the DFT code's r²SCAN, shifted by a fit to the scale of the DFT code's r²SCAN+rVV10, and partly on a structure that a learned potential relaxed, and DFT didn't. The nearest are in space groups R3m and Fddd, and are estimated to lie about 25 and 155 meV per atom higher.", "The relaxed crystal is itself among the listed phases, one built by analogy with a form of NaCrSe₂.", "The magnetic order is undecided, since the lowest states are too close to rank with confidence.", "The gap depends on the order: in r²SCAN+rVV10 and on the same k-points, another state, with opposed spins and no net moment, has a gap that is 0.12 eV wider.", "The band gap is indirect, from Γ to a point near k = (0.24, 0, 0.81). Both edges of the gap belong to the majority spin. The least direct gap within one spin lies at a point near k = (0.21, 0.02, 0.74). Here k is in the reciprocal axes of the conventional cell."], "on_the_method": {"known_error": "On compounds with a large volume per atom in our tests, it missed measured formation enthalpies by 0.06 eV per atom and volumes by 1.7% on average. Its competing phases and elements may have used any of our builds. Put on one zero, their energies agreed within 0.13 meV per atom in nine of ten, but about one magnetic run in fifty ended in another state."}}, "run_times": {"relaxation_and_ground_state": ["The learned potential PET-OMat, first guess at the structure, which DFT may not use (4 atoms): 9 s on 4 vCPUs (AMD EPYC).", "r²SCAN+rVV10 single point, 14 runs: from 4 s (4 atoms, 64 k-points, light settings) to 21 s (8 atoms, 200 k-points, spin-polarised) on 4 vCPUs (Intel Xeon), summing to 2.2 min.", "r²SCAN+rVV10 single point (16 atoms, 64 k-points, spin-polarised, light settings): 11 s on 16 vCPUs (Intel Xeon).", "r²SCAN+rVV10 relaxation (4 atoms, 100 k-points, spin-polarised, 6 steps): 13 s on 4 vCPUs (Intel Xeon).", "r²SCAN+rVV10 single point with band energies, 4 runs (4 atoms, 400 k-points, spin-polarised): from 13 s (bands at 19 k-points) to 21 s (bands at 81 k-points) on 4 vCPUs (Intel Xeon), summing to 67 s.", "Together these used 18 vCPU-minutes."]}}